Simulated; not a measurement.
{"formula": "ZrRuB4", "space_group": "Pbam", "property": "relaxed structure and formation energy", "method": {"name": "r²SCAN", "program": "dft", "known_error": "On alloys and other crystals with few anions or none in our tests, it missed measured formation enthalpies by 0.05 eV per atom and volumes by 1.5% on average. Its competing phases and elements may have used any of our builds. Put on one zero, their energies agreed within 0.13 meV per atom in nine of ten, but about one magnetic run in fifty ended in another state."}, "notes": ["A learned potential took the relaxation's first steps, and DFT finished it. No distortion of lower symmetry was looked for, except any that an order of spins or orbitals brings, so the crystal may be unstable against one.", "The hull is built from a list of measured and predicted phases of these elements, in the same method. Most of those were relaxed by a learned potential and then loosely by DFT, which in a few left the potential's cell as it was.", "In our tests the cohesive energies of 22 transition metals missed by 0.4 eV per atom on average, and a compound carries its elements' errors in proportion.", "The states at the Fermi level are averaged over about 0.1 eV.", "A label such as B1 counts that element's sites, in the structure's order.", "Our list of phases has no other structure of this formula, so none was compared."], "structure": {"cell": {"a": 5.847, "b": 11.35, "c": 3.437}, "sites": [["Zr", "4g", 0.1303, 0.1492, 0], ["Ru", "4g", 0.1397, 0.4048, 0], ["B", "4h", 0.0269, 0.6941, 0.5], ["B", "4h", 0.1152, 0.5475, 0.5], ["B", "4h", 0.1322, 0.9695, 0.5], ["B", "4h", 0.2055, 0.8121, 0.5]], "relaxed_in": "r²SCAN", "before_relaxation": {"source": "a calculated one from the Open Quantum Materials Database", "space_group": "Pbam", "cell": {"a": 5.868, "b": 11.381, "c": 3.448}, "sites": [["Zr", "4g", 0.1296, 0.1489, 0], ["Ru", "4g", 0.1393, 0.405, 0], ["B", "4h", 0.0276, 0.694, 0.5], ["B", "4h", 0.1155, 0.5474, 0.5], ["B", "4h", 0.1319, 0.9691, 0.5], ["B", "4h", 0.2056, 0.812, 0.5]]}}, "values": {"formation_energy_eV_per_atom": -0.654, "energy_above_hull_meV_per_atom": 33, "cohesive_energy_eV_per_atom": 6.78, "band_gap_eV": 0.0, "states_at_fermi_level_per_eV_per_atom": 0.24, "unenhanced_sommerfeld_coefficient_mJ_per_K2_per_mol_of_atoms": 0.57, "density_g_per_cm3": 6.86, "volume_Å3_per_atom": 9.5, "magnetic_order": "none", "dimensions_of_bonding": 3, "is_polar": false, "nearest_neighbours_Å": {"B–B": 1.69, "Ru–B": 2.21, "Zr–B": 2.55}, "neighbours": {"Zr": "14 B at 2.55 to 2.70 Å, 4 Ru at 2.90 to 3.08 Å and 5 Zr (2 at 3.44 and 3 at 3.71 Å)", "Ru": "10 B at 2.21 to 2.37 Å, 1 Ru at 2.71 Å and 4 Zr at 2.90 to 3.08 Å", "B1": "3 B (1 at 1.70, 1 at 1.74 and 1 at 1.88 Å), 2 Ru at 2.27 Å and 4 Zr (2 at 2.64 and 2 at 2.69 Å)", "B2": "3 B (1 at 1.72, 1 at 1.73 and 1 at 1.74 Å), 4 Ru (2 at 2.34 and 2 at 2.37 Å) and 2 Zr at 2.55 Å", "B3": "3 B (1 at 1.69, 1 at 1.72 and 1 at 1.84 Å), 2 Ru at 2.30 Å and 4 Zr at 2.67 Å", "B4": "3 B (1 at 1.70, 1 at 1.84 and 1 at 1.88 Å), 2 Ru at 2.21 Å and 4 Zr (2 at 2.65 and 2 at 2.70 Å)"}, "lowest_mixture_of_other_formulas": [{"formula": "RuB2", "space_group": "Pmmn", "share_of_atoms": 0.5, "formation_energy_eV_per_atom": -0.312, "structure_is_from": "the Materials Project"}, {"formula": "ZrB2", "space_group": "P6/mmm", "share_of_atoms": 0.5, "formation_energy_eV_per_atom": -1.063, "structure_is_from": "the Materials Project"}], "energy_above_that_mixture_meV_per_atom": 33}, "notes_on_the_results": {"notes": ["The formation energy is relative to ω-Zr (lower in r²SCAN than its usual form), hcp Ru and α-rhombohedral B.", "No lower state came from starting with parallel or opposed spins."]}, "run_times": {"relaxation_and_ground_state": ["The learned potential PET-MAD, first guess at the structure, which DFT may not use (24 atoms): 15 s on 4 vCPUs (AMD EPYC).", "r²SCAN single point, 3 runs (24 atoms): from 23 s (144 k-points, light settings) to 30 s (48 k-points, spin-polarised) on 4 vCPUs (Intel Xeon), summing to 78 s.", "r²SCAN single point, 9 runs: from 6 s (24 atoms, 162 k-points, spin-polarised, light settings) to 35 s (48 atoms, 72 k-points, spin-polarised, light settings) on 16 vCPUs, summing to 2.6 min.", "r²SCAN relaxation, 2 runs (24 atoms): 19 s (180 k-points, 6 steps) and 33 s (360 k-points, 4 steps) on 16 vCPUs (Intel Xeon).", "r²SCAN single point with band energies (24 atoms, 216 k-points, bands at 176 k-points): 15 s on 16 vCPUs (Intel Xeon).", "Together these used 66 vCPU-minutes."]}}